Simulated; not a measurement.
{"formula": "CrAu8In2", "space_group": "Immm", "property": "band gap", "method": {"name": "HSE06, without phonons or spin–orbit coupling", "program": "dft", "known_error": "In our tests HSE06 closed several narrow gaps, of up to 0.3 eV, and an optical one of 0.75 eV. A zero can also be false where the real crystal has a lower symmetry."}, "notes": ["The remaining notes are on the crystal's structure and ground state.", "r²SCAN puts the magnetic metals Cr, Fe and Co too low in energy beside many of their compounds, so one that has been made can seem unstable, most of all where that element is among its competing phases.", "r²SCAN can give a metal moments that are too large, or that the real one lacks, and can choose the wrong order."], "caution": "The crystal's structure or ground state is in some doubt; see the notes after the results.", "structure": {"cell": {"a": 4.464, "b": 7.176, "c": 12.756}, "sites": [["Cr", "2a", 0, 0, 0], ["Au", "4h", 0, 0.2177, 0.5], ["Au", "4j", 0.5, 0, 0.1577], ["Au", "8l", 0, 0.2898, 0.1374], ["In", "4i", 0, 0, 0.3009]], "relaxed_in": "r²SCAN", "starting_structure": "a calculated one from the Alexandria database"}, "values": {"band_gap_eV": 0.0}, "ground_state": {"method": "r²SCAN", "program": "dft", "energy_above_hull_meV_per_atom": 43, "band_gap_eV": 0.0, "band_gap_with_spin_orbit_eV": 0.0, "magnetic_order": "antiferromagnetic", "kind_of_order_is_decided_in_this_method": false}, "notes_on_the_results": {"notes": ["The remaining notes are on the crystal's structure and ground state.", "Started from a learned potential's guess instead, DFT relaxes the crystal into another form, with space group Immm and 19.05 Å³ per atom, which is 6 meV per atom lower, and which the energy above the hull doesn't count.", "In its magnetic order, a distortion shifts atoms by up to 0.01 Å, which is averaged out in the structure that is given."]}, "run_times": {"this_property": ["HSE06 single point with band energies (22 atoms, 40 k-points, bands at 9 k-points, spin-polarised): 1.9 min on 32 vCPUs (Intel Xeon).", "HSE06 single point (22 atoms, 40 k-points, spin-polarised): 62 s on 32 vCPUs (AMD EPYC).", "Together these used 92 vCPU-minutes."]}}